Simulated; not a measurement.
{"formula": "La4MgAgZn2", "space_group": "R-3m", "property": "optical response and colour of a metal", "method": {"name": "r²SCAN", "program": "dft", "known_error": "In our tests on 21 metals, its reflectance near 633 nm missed the measured one by 4 percentage points in the median, but by 19 to 28 in copper, TiN and AuAl₂, and in an earlier test by 38 in VN."}, "notes": ["The spectrum is that of independent particles, without local fields or spin–orbit coupling. The free electrons' damping isn't calculated, but taken as 0.1 eV. The transitions between bands are smeared by 0.1 eV, and their lifetimes, which would smooth peaks and dips, are left out.", "A reflectance is a flat surface's at normal incidence, and the colour is that of its mirror reflection in daylight. They and ε are means over polarisations. The film is free-standing and has that mean ε, and the sunlight is AM1.5G. The sphere is far smaller than the wavelength, and a value for a range is a mean over photon energy.", "r²SCAN misplaces the f levels of La, so the transitions from or to them are unreliable.", "The lowest plasmon is taken as the first energy at which ε₁ rises through zero with an ε₂ under 2, or under 5 if that zero is sharp. The strongest peak of energy loss can lie far higher."], "values": {"unscreened_plasma_energy_of_free_electrons_eV": 3.06, "least_unscreened_plasma_energy_over_polarisations_eV": 2.97, "polarisation_of_plasmon_and_onset": "none, as they are those of the mean ε", "lowest_plasmon_eV": 4.84, "interband_onset_eV": null, "width_of_clear_window_above_plasmon_eV": 0.0, "reflectance_percent": {"450 nm": 58, "550 nm": 59, "633 nm": 59, "650 nm": 59}, "permittivity_at_633_nm": {"ε1": -5.1, "ε2": 20}, "interband_ε2": {"0.5 eV": 69, "0.75 eV": 31, "1 eV": 28, "1.25 eV": 29, "1.5 eV": 26, "2 eV": 20, "3 eV": 8.5, "5 eV": 6.0}, "plasmonic_quality_−ε1/ε2_at_633_nm": 0.25, "colour_CIELAB": {"L*": 82, "a*": -2, "b*": 1, "C*": 3}, "sunlight_absorbed_by_an_opaque_piece_percent": 39, "daylight_through_a_10_nm_film_percent": 24, "width_of_hyperbolic_range_eV": 0.0, "absorption_of_a_small_sphere_in_water_um2_per_um3": {"400 to 700 nm": 21, "700 to 1350 nm": 5.4}, "mean_interband_ε2_from_800_to_2500_nm": 33}, "structure": {"cell": {"a": 5.406, "c": 26.474}, "sites": [["La", "6c", 0, 0, 0.1281], ["La", "6c", 0, 0, 0.3792], ["Mg", "3a", 0, 0, 0], ["Ag", "3b", 0, 0, 0.5], ["Zn", "6c", 0, 0, 0.2579]], "relaxed_in": "r²SCAN", "starting_structure": "a calculated one from the Alexandria database"}, "ground_state": {"method": "r²SCAN", "program": "dft", "energy_above_hull_meV_per_atom": 25, "magnetic_order": "none"}, "notes_on_the_results": {"notes": ["The free electrons' plasma energy is 3.06 eV (3.1 across c and 3.0 along c). With the transitions between bands, the lowest plasmon lies at 4.84 eV, where the mean ε₁ rises through zero and ε₂, with the free electrons' part, is 4.2. With such a loss a zero counts only if its width is under a fifth of its energy, and this one's width is 0.96 eV. By axis, the lowest plasmons are: 4.84 eV (a zero at 1.05 eV is too damped) across c and none under 8 eV (a zero at 4.86 eV is too damped) along c.", "Up to 8 eV, the mean ε₂ of the transitions between bands has a local peak of 5.9 at 5.1 eV. It is already over 1 at 0.3 eV, the lowest energy that is looked at, so no onset is given. It is over 1 at the plasmon, so no clear window, in which it would stay under 1, opens there.", "Between 0.5 and 5 eV, a small sphere of it in water absorbs with its most prominent peak at 4.62 eV, where its cross-section for each volume is 108 μm² per μm³ and ε is −2.3 + 4.2i for the polarisation that absorbs most. The sphere's plasmon needs ε₁ near −3.5 and a small ε₂.", "From 1.06 eV to 1.33 eV, ε₁ is negative for one polarisation and positive for another, and that is the widest of several such stretches. But to count as hyperbolic it has to be larger in size than ε₂ in both, and no such range is 0.05 eV wide. Within that stretch it comes nearest at 1.20 eV, where ε is 1.1 + 29i across c and −4.7 + 33i along c."]}, "run_times": {"this_property": ["r²SCAN single point with independent-particle optics (8 atoms, 256 k-points, 160 bands, k·p interpolation between the k-points): 91 s on 4 vCPUs (AMD EPYC)."]}}